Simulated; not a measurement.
{"formula": "CsO3", "space_group": "P2_1/c", "property": "effective masses", "method": {"name": "r²SCAN without spin–orbit coupling or phonons, as the bare bands' conductivity masses, averaged over each edge's carriers at 300 K", "program": "The DFT code and BoltzTraP2 26.3.1", "known_error": "We have no test on magnets or on bands as narrow as its electrons' and holes', whose masses depend strongly on the functional, and whose real carriers often hop as small polarons."}, "notes": ["A carrier's mass is the harmonic mean over directions.", "The distance to the next band is the least at one k-point, among the states within 0.1 eV of the edge.", "The moments are held in their order, which a real crystal may have lost at 300 K. Another order, even of nearly the same energy, can halve or double a heavy mass.", "Coordinates of k are in the reciprocal axes of the conventional cell.", "The remaining notes are on the crystal's structure and ground state.", "r²SCAN can choose the wrong magnetic order, or give one to a crystal that really has none."], "caution": "Some of these results are doubtful; see the notes after them.", "structure": {"cell": {"a": 6.687, "b": 6.301, "c": 9.037, "beta": 120.76}, "sites": [["Cs", "4e", 0.2394, 0.2422, 0.087], ["O", "4e", 0.0884, 0.5711, 0.7892], ["O", "4e", 0.258, 0.7158, 0.8713], ["O", "4e", 0.3198, 0.7458, 0.0372]], "relaxed_in": "r²SCAN", "starting_structure": "a calculated one from the Materials Project"}, "values": {"electron_mass_mₑ": 14, "electron_masses_by_direction_mₑ": {"along b": 11, "at 10° from a": 12, "at 10° from the normal to the ab plane": 28}, "electron_density_of_states_mass_mₑ": 12, "effective_density_of_conduction_states_at_300_K_per_cm3": 1.1e+21, "conduction_bottom_at": "zone-boundary point k = (0, 0.5, 0.5)", "distance_to_the_next_conduction_band_of_its_spin_eV": 0.0, "hole_mass_mₑ": 20, "hole_masses_by_direction_mₑ": {"at 14° from [101]": 16, "along b": 20, "at 6° from [10−1]": 28}, "hole_density_of_states_mass_mₑ": 13, "effective_density_of_valence_states_at_300_K_per_cm3": 1.2e+21, "valence_top_at": "zone-boundary point k = (0.5, 0, −0.5)", "distance_to_the_next_valence_band_of_its_spin_eV": 0.0}, "ground_state": {"method": "r²SCAN", "program": "dft", "energy_above_hull_meV_per_atom": 52, "magnetic_order": "antiferromagnetic", "kind_of_order_is_decided_in_this_method": false}, "notes_on_the_results": {"notes": ["The gap of these bands, 1.65 eV, is well under HSE06's, 3.25, so their edges may be other states than the real ones, or have other shapes.", "The remaining notes are on the crystal's structure and ground state.", "The magnetic order is undecided, since the lowest states are too close to rank with confidence.", "The gap depends on the order: in r²SCAN and on the same k-points, another state, with a net moment of 0.5 μB per formula unit, has a gap that is 0.08 eV narrower.", "Where a spin is spread over several atoms, as here, the gap in r²SCAN was typically about half of HSE06's in our tests."]}, "run_times": {"this_property": ["r²SCAN single point with band energies, 5 runs (16 atoms, 120 k-points, spin-polarised): from 17 s (bands at 1 k-point) to 63 s (bands at 320 k-points) on 16 vCPUs (AMD EPYC), summing to 3.4 min.", "BoltzTraP2, band interpolation and Boltzmann transport (16 atoms, 8 bands, 323 irreducible k-points): 5 s on 4 vCPUs (AMD EPYC).", "Together these used 55 vCPU-minutes."]}}